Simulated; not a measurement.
{"formula": "NiAsSe", "space_group": "P2_13", "property": "relaxed structure and formation energy", "method": {"name": "r²SCAN", "program": "dft", "known_error": "On compounds other than oxides and halides in our tests, it missed measured formation enthalpies by 0.06 eV per atom and volumes by 1.6% on average. Its competing phases and elements may have used one too. Put on one zero, their energies agreed within 0.13 meV per atom in nine of ten, but about one magnetic run in fifty ended in another state."}, "notes": ["A learned potential took the relaxation's first steps, and DFT finished it. No distortion of lower symmetry was looked for, except any that an order of spins or orbitals brings, so the crystal may be unstable against one.", "The hull is built from a list of measured and predicted phases of these elements, in the same method. Most of those were relaxed by a learned potential and then loosely by DFT, which in a few left the potential's cell as it was.", "In our tests the cohesive energies of 22 transition metals missed by 0.4 eV per atom on average, and a compound carries its elements' errors in proportion.", "The states at the Fermi level are averaged over about 0.1 eV."], "caution": "Some of these results are doubtful; see the notes after them.", "values": {"formation_energy_eV_per_atom": -0.314, "energy_above_hull_meV_per_atom": 0, "cohesive_energy_eV_per_atom": 3.66, "band_gap_eV": 0.0, "states_at_fermi_level_per_eV_per_atom": 0.52, "unenhanced_sommerfeld_coefficient_mJ_per_K2_per_mol_of_atoms": 1.23, "density_g_per_cm3": 7.08, "volume_Å3_per_atom": 16.62, "magnetic_order": "none", "dimensions_of_bonding": 3, "is_polar": false, "nearest_neighbours_Å": {"Ni–As": 2.41, "As–Se": 2.45}, "neighbours": {"Ni": "3 As at 2.41 Å and 3 Se at 2.45 Å [NiAs₃Se₃ octahedron, angles 85 to 96°]", "As": "3 Ni at 2.41 Å and 1 Se at 2.45 Å", "Se": "1 As at 2.45 Å and 3 Ni at 2.45 Å"}, "lowest_mixture_of_other_formulas": [{"formula": "NiAs2", "space_group": "Pnnm", "share_of_atoms": 0.5, "formation_energy_eV_per_atom": -0.28, "structure_is_from": "the Materials Project"}, {"formula": "NiSe2", "space_group": "Pa-3", "share_of_atoms": 0.5, "formation_energy_eV_per_atom": -0.325, "structure_is_from": "the Materials Project"}], "energy_above_that_mixture_meV_per_atom": -12}, "measured": ["Measured at an unlisted temperature: a = 5.847 Å (Foecker and Jeitschko, Journal of Solid State Chemistry, 2001; COD 9012260). The relaxed volume is 0.2% smaller. In the measured cell, the relaxed fractional coordinates put every atom within 0.05 Å of its measured place.", "Measured on NiAsSe (jolliffeite, Pa-3): density 7.1 g/cm³ (calculated from X-ray cell).", "Measured: volume 16.66 Å³/atom (diffraction)."], "structure": {"cell": {"a": 5.843}, "sites": [["Ni", "4a", 0.0041, 0.0041, 0.0041], ["As", "4a", 0.6218, 0.6218, 0.6218], ["Se", "4a", 0.3795, 0.3795, 0.3795]], "relaxed_in": "r²SCAN", "before_relaxation": {"source": "a measured one from the Crystallography Open Database", "space_group": "P2_13", "cell": {"a": 5.847}, "sites": [["Ni", "4a", 0.0001, 0.0001, 0.0001], ["As", "4a", 0.6208, 0.6208, 0.6208], ["Se", "4a", 0.3789, 0.3789, 0.3789]]}}, "notes_on_the_results": {"notes": ["Through its 3 Se, Ni shares corners with 6 Ni (Ni–Se–Ni 116°). That count leaves out As.", "The formation energy is relative to ferromagnetic fcc Ni, black As (not its usual form) and trigonal Se.", "Another structure of this formula, one built by analogy with a form of FeAsSe, in space group P2_1/c, lies 3 meV per atom below the crystal, which counts as a tie, and its volume is about 3% larger.", "The relaxed crystal is itself among the listed phases, one from the Materials Project, and the Materials Project or the COD lists a sample in its space group.", "No lower state came from starting with parallel or opposed spins. The relaxation ended with a net 0.16 μB in its cell of 12 atoms, which counts as only a trace, so the final run had no spin."]}, "run_times": {"relaxation_and_ground_state": ["r²SCAN single point, 7 runs (12 atoms): from 12 s (54 k-points, spin-polarised) to 30 s (250 k-points, spin-polarised, light settings) on 4 vCPUs (AMD EPYC), summing to 2.4 min.", "r²SCAN single point, 5 runs (spin-polarised, light settings): from 20 s (12 atoms, 250 k-points) to 61 s (24 atoms, 128 k-points) on 16 vCPUs (AMD EPYC), summing to 3.3 min.", "r²SCAN relaxation, 2 runs (12 atoms, 250 k-points, spin-polarised, 5 steps): 17 to 21 s each on 16 vCPUs (AMD EPYC).", "r²SCAN single point with band energies (12 atoms, 250 k-points, bands at 69 k-points): 32 s on 4 vCPUs (AMD EPYC).", "Together these used 75 vCPU-minutes."]}}